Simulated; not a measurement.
{"formula": "TlInSn2Cl8", "space_group": "P-1", "property": "Mössbauer parameters", "of": {"nucleus": "119Sn"}, "method": {"name": "r²SCAN+rVV10", "program": "dft", "known_error": "In our tests its isomer shifts missed 27 measured ones by 0.12 mm/s on average, and its splittings were typically a quarter off, and too large for tin(II)."}, "notes": ["The parameters are for atoms at rest. Velocities are for the γ ray of 23.87 keV. The splitting has the sign of eQVzz, for the excited level's tabulated quadrupole moment Q of −132 mb (Stone, IAEA, INDC(NDS)-0833, 2021).", "The isomer shift is against CaSnO₃ or SnO₂, from the density at the nucleus by a straight line that is fitted to the measured shifts of 27 sites. How well it ranks similar crystals hasn't been tested.", "Spin–orbit coupling is left out, which can move the gradients at and beside Tl, In and Sn. In our tests it moved some heavy elements' by next to nothing, and Bi's in Bi₂Se₃ by over half.", "The remaining notes are on the crystal's structure and ground state.", "Without spin–orbit coupling, the gap in r²SCAN+rVV10 of a halide of Tl or Pb is typically about 10% too narrow."], "values": {"sites": {"Sn": {"isomer_shift_mm_per_s": 3.97, "quadrupole_splitting_mm_per_s": 1.14, "Vzz_1e21_V_per_m2": -13.2, "asymmetry": 0.53, "Vzz_axis": "at 24° to its shortest bond (to Cl)"}}}, "structure": {"cell": {"a": 6.003, "b": 6.942, "c": 8.149, "alpha": 87.63, "beta": 74.15, "gamma": 93.22}, "sites": [["Tl", "1a", 0, 0, 0], ["In", "1b", 0, 0, 0.5], ["Sn", "2i", 0.4599, 0.4223, 0.2639], ["Cl", "2i", 0.2162, 0.2202, 0.6434], ["Cl", "2i", 0.1487, 0.7116, 0.6211], ["Cl", "2i", 0.2461, 0.5935, 0.0309], ["Cl", "2i", 0.3573, 0.0526, 0.2286]], "relaxed_in": "r²SCAN+rVV10", "starting_structure": "a calculated one from the Alexandria database"}, "ground_state": {"method": "r²SCAN+rVV10", "program": "dft", "energy_above_hull_meV_per_atom": 36, "magnetic_order": "none"}, "notes_on_the_results": {"notes": ["By Löwdin's projections, Sn's valence shell holds 1.90 s and 1.33 p electrons, of which the p orbital along the axis of Vzz holds 0.52 electrons, and the two across it 0.41 each on average. These counts move charge from anions to cations, so they compare only between sites with like neighbours, and to about 0.03 electron. In our tests an imbalance of under 0.2 electron followed the gradient poorly. In a few test crystals an s electron was worth about +3.6 mm/s of shift, and a p electron −0.4."]}, "run_times": {"this_property": ["r²SCAN+rVV10 single point with electric field gradients (12 atoms, 120 k-points): 6 s on 16 vCPUs (AMD EPYC).", "r²SCAN+rVV10 single point (12 atoms, 120 k-points): 15 s on 16 vCPUs (Intel Xeon).", "Together these used 5.6 vCPU-minutes."]}}